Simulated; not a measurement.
{"material": "amorphous Hf₅₆Ta₂₃Y₂₁ oxide", "family": "amorphous high-κ oxides", "design": {"base": "Hf", "second": "Ta", "second_percent": 23, "third": "Y", "third_percent": 21, "fourth": null, "fourth_percent": 0, "nitrogen": 0}, "nominal_atomic_percent": {"Hf": 18.6, "O": 66.78, "Ta": 7.64, "Y": 6.98}, "method": "One cell of this glass, which learned potentials quenched from the melt and DFT then relaxed. One cell's values scatter about the glass's. Springs kept the hot anions from pairing. So fast a quench leaves more disorder than a real glass has, and the composition may really crystallise or unmix. VASP then calculated the cells in r²SCAN+rVV10 at one k-point, without spin. A cell counts as relaxed if no force is over 0.15 eV/Å. A learned potential proposes how the ions follow a strain or a field, and directions in which it slides are pinned. That can leave one cell's modulus a fifth too high. The moduli are Voigt's averages, an upper bound. Neighbours are counted within 1.32 times the cation's usual distance to its three nearest anions, and their means are over the cations. The mean bond length averages each kind of bond's median. The formation energy is from the elements' crystals and molecules, whose runs had their own cutoff and k-meshes, with no correction. The electrons' responses are plain r²SCAN's. The spectrum is of independent electrons on a finer mesh, with the empty bands raised by HSE06's shift. Tauc's line is fitted where α is 30,000 to 200,000 per cm, and no gap is given where it ends well below the cells' lowest transitions. The index is at 633 nm, from ε∞ in a finite field, with that spectrum's dispersion.", "check_against_measurements": {"summary": "Against measurements on dense films and bulk glasses of oxides and oxynitrides, this method's mean error, and its root-mean-square error in a change, were: density 1% low and 5% (45 cases); Young's modulus 18% low and 21% (29 cases); index 1% high and 3% (34 cases); dielectric constant κ 3% low and 37% (76 cases); Tauc gap 13% low and 23% (31 cases, and 1 with no value). Over amorphous materials of all sorts, they were 1% high and 2% for 50 bond lengths, and 1% high and 13% for 53 coordination numbers. No formation energy or thermal conductivity was compared.", "properties": {"density": {"bar": "met", "least_change_taken_as_resolved": "12%"}, "Young's modulus": {"bar": "missed, with an error in a change of 21% (23% among films), against a bar of 11% and 64% for predicting no change", "least_change_taken_as_resolved": "26%"}, "refractive index": {"bar": "missed, with an error in a change of 4.1% among films, against a bar of 3.5% and 19% for predicting no change", "least_change_taken_as_resolved": "7%"}, "dielectric constant κ": {"bar": "missed, with an error in a change of 37% (45% among films), against a bar of 15% and 90% for predicting no change", "least_change_taken_as_resolved": "57%"}, "Tauc gap": {"bar": "missed, with an error in a change of 23%, against a bar of 9% and 39% for predicting no change", "least_change_taken_as_resolved": "26%"}, "mean bond length": {"bar": "missed, with an error in a change of 2.7% among films, against a bar of 2% and 22% for predicting no change", "least_change_taken_as_resolved": "4%"}, "mean coordination number": {"bar": "missed, with an error in a change of 13% (15% among films), against a bar of 10% and 69% for predicting no change", "least_change_taken_as_resolved": "17%"}}}, "atoms_in_the_cell": {"Hf": 18, "O": 68, "Ta": 8, "Y": 8}, "density_g_per_cm3": 8.103, "youngs_modulus_gpa": 130.861, "mean_coordination": 6.382, "mean_bond_length_angstrom": 2.137, "formation_energy_ev_per_atom": -3.603, "static_dielectric_constant": 17.864, "refractive_index": 2.062, "tauc_gap_ev": 5.112, "bulk_modulus_gpa": 117.305, "shear_modulus_gpa": 49.792, "electronic_dielectric_constant": 4.119, "hse06_gap_between_levels_at_gamma_ev": 5.038, "failures": [], "structure_from_the_learned_potential": {"cubic_cell_side_angstrom": 11.003, "positions_angstrom": {"Hf": [[0.658, 8.137, 2.89], [2.164, 10.057, 7.995], [4.691, 7.478, 8.508], [6.399, 6.869, 5.104], [8.324, 1.506, 7.39], [9.776, 6.678, 0.422], [6.429, 3.672, 5.221], [1.122, 4.548, 4.775], [9.398, 6.219, 6.018], [10.608, 9.625, 6.105], [0.699, 1.729, 6.492], [2.916, 7.832, 0.32], [10.031, 1.645, 1.297], [4.781, 10.501, 10.163], [5.496, 9.727, 6.423], [3.413, 4.607, 7.216], [10.696, 9.71, 10.955], [3.848, 5.704, 3.356]], "O": [[9.901, 0.47, 6.537], [5.751, 5.265, 3.989], [10.329, 2.884, 7.652], [0.67, 2.381, 10.931], [2.166, 4.522, 3.015], [5.61, 2.676, 3.478], [8.285, 2.484, 5.497], [3.831, 2.856, 8.452], [4.404, 7.386, 4.57], [2.57, 5.877, 10.884], [5.822, 1.277, 9.396], [8.331, 7.157, 4.431], [9.979, 8.027, 9.976], [4.044, 0.113, 7.94], [6.556, 0.409, 6.805], [6.075, 4.086, 10.602], [1.29, 8.807, 0.876], [10.354, 9.215, 4.193], [0.87, 6.807, 4.388], [6.886, 6.779, 9.391], [4.853, 5.129, 1.584], [6.348, 7.901, 2.245], [1.964, 3.339, 6.295], [0.361, 5.555, 6.87], [2.621, 1.589, 3.386], [10.08, 4.807, 4.725], [0.284, 6.363, 1.652], [7.732, 8.566, 0.045], [4.684, 2.3, 5.794], [7.578, 5.352, 6.044], [9.276, 8.236, 6.814], [9.227, 1.266, 3.1], [6.119, 7.703, 6.944], [8.234, 10.913, 8.767], [4.374, 10.667, 5.029], [0.747, 10.127, 9.401], [2.95, 5.377, 5.275], [4.686, 5.331, 8.909], [3.109, 0.74, 10.569], [0.325, 0.131, 1.448], [4.828, 7.062, 10.746], [9.241, 0.141, 0.069], [7.938, 5.865, 0.95], [3.755, 8.853, 6.996], [6.65, 2.893, 7.304], [5.238, 4.849, 6.494], [4.041, 9.484, 0.86], [3.043, 6.519, 7.663], [9.107, 5.461, 8.03], [8.041, 2.251, 0.795], [3.225, 7.237, 2.241], [0.205, 2.581, 4.714], [3.179, 3.377, 0.142], [9.833, 8.437, 1.709], [3.283, 8.826, 9.477], [4.709, 0.239, 2.54], [1.385, 10.88, 6.174], [2.2, 9.38, 3.339], [1.621, 4.031, 8.914], [6.493, 9.072, 4.708], [8.218, 2.494, 9.172], [1.022, 8.61, 7.081], [5.81, 9.315, 8.817], [1.631, 1.252, 8.29], [7.902, 3.986, 3.513], [10.412, 3.432, 2.206], [6.402, 10.861, 0.273], [10.533, 5.109, 10.303]], "Ta": [[10.805, 4.568, 8.402], [7.618, 1.001, 10.344], [4.3, 4.858, 10.752], [4.308, 1.314, 4.001], [5.086, 1.674, 7.613], [2.175, 2.256, 9.787], [9.417, 2.963, 3.969], [6.655, 7.209, 0.482]], "Y": [[1.139, 4.436, 1.019], [8.038, 8.564, 8.738], [4.567, 9.08, 3.125], [8.283, 8.927, 3.252], [2.46, 7.508, 5.827], [6.703, 3.794, 1.763], [6.99, 4.693, 8.573], [2.445, 0.007, 1.771]]}}, "structure_relaxed_by_dft": {"cubic_cell_side_angstrom": 10.98, "positions_angstrom": {"Hf": [[0.668, 8.119, 2.88], [2.173, 10.046, 7.981], [4.681, 7.457, 8.485], [6.391, 6.851, 5.08], [8.331, 1.509, 7.385], [9.71, 6.711, 0.426], [6.431, 3.661, 5.212], [1.122, 4.526, 4.75], [9.39, 6.214, 5.985], [10.598, 9.61, 6.094], [0.697, 1.717, 6.474], [2.896, 7.827, 0.311], [10.002, 1.649, 1.283], [4.773, 10.463, 10.143], [5.493, 9.701, 6.428], [3.393, 4.588, 7.198], [10.683, 9.707, 10.945], [3.828, 5.7, 3.346]], "O": [[9.891, 0.47, 6.524], [5.727, 5.246, 3.983], [10.302, 2.883, 7.637], [0.652, 2.373, 10.893], [2.15, 4.532, 2.983], [5.598, 2.675, 3.469], [8.257, 2.457, 5.48], [3.826, 2.844, 8.44], [4.394, 7.363, 4.56], [2.553, 5.87, 10.849], [5.803, 1.273, 9.404], [8.325, 7.14, 4.405], [9.996, 8.029, 9.94], [4.068, 0.089, 7.912], [6.554, 0.411, 6.798], [6.064, 4.092, 10.579], [1.302, 8.828, 0.895], [10.342, 9.187, 4.187], [0.849, 6.777, 4.384], [6.849, 6.759, 9.376], [4.856, 5.168, 1.571], [6.325, 7.869, 2.248], [1.949, 3.33, 6.289], [0.366, 5.56, 6.843], [2.598, 1.609, 3.397], [10.056, 4.781, 4.716], [0.268, 6.381, 1.627], [7.787, 8.436, 0.076], [4.662, 2.3, 5.789], [7.566, 5.336, 6.008], [9.255, 8.223, 6.791], [9.208, 1.25, 3.091], [6.11, 7.674, 6.926], [8.218, 10.881, 8.742], [4.38, 10.648, 5.025], [0.774, 10.131, 9.4], [2.946, 5.356, 5.259], [4.658, 5.317, 8.882], [3.11, 0.736, 10.544], [0.316, 0.144, 1.461], [4.801, 7.047, 10.711], [9.234, 0.149, 0.051], [7.914, 5.798, 0.97], [3.755, 8.823, 6.984], [6.645, 2.882, 7.287], [5.234, 4.826, 6.497], [4.037, 9.456, 0.866], [3.024, 6.504, 7.651], [9.08, 5.467, 7.99], [7.997, 2.236, 0.805], [3.168, 7.229, 2.242], [0.205, 2.566, 4.702], [3.171, 3.365, 0.148], [9.828, 8.45, 1.705], [3.284, 8.819, 9.459], [4.69, 0.251, 2.526], [1.388, 10.847, 6.143], [2.201, 9.368, 3.357], [1.619, 4.027, 8.902], [6.482, 9.046, 4.7], [8.194, 2.494, 9.16], [1.026, 8.596, 7.079], [5.809, 9.282, 8.795], [1.652, 1.242, 8.249], [7.876, 3.981, 3.521], [10.383, 3.433, 2.201], [6.42, 10.766, 0.259], [10.484, 5.133, 10.275]], "Ta": [[10.774, 4.579, 8.383], [7.598, 0.988, 10.325], [4.279, 4.853, 10.721], [4.296, 1.323, 3.999], [5.098, 1.671, 7.602], [2.175, 2.251, 9.76], [9.397, 2.951, 3.957], [6.618, 7.131, 0.504]], "Y": [[1.106, 4.454, 0.99], [8.039, 8.529, 8.72], [4.549, 9.073, 3.129], [8.27, 8.936, 3.257], [2.448, 7.491, 5.815], [6.689, 3.793, 1.769], [6.96, 4.687, 8.545], [2.433, 0.021, 1.785]]}}, "run_times": ["melt and quench on the learned potential PET-MAD-S 1.6 (with VASP's single points, to correct its pressure), 6 runs (96 to 102 atoms): 3,623 to 5,974 s each on 4 vCPUs (Intel Xeon).", "r²SCAN+rVV10 relaxation in VASP, 6 runs (96 to 102 atoms): 300 to 687 s each on 16 vCPUs (AMD EPYC, Intel Xeon).", "r²SCAN response to a field in VASP, 4 runs (97 to 102 atoms): 951 to 2,347 s each on 16 vCPUs (AMD EPYC, Intel Xeon).", "r²SCAN+rVV10 force constants in VASP, 4 runs (97 to 102 atoms): 573 to 809 s each on 16 vCPUs (AMD EPYC).", "r²SCAN+rVV10 elastic constants in VASP, 6 runs (96 to 102 atoms): 929 to 1,667 s each on 16 vCPUs (AMD EPYC, Intel Xeon).", "HSE06 levels in VASP, 4 runs (97 to 102 atoms): 278 to 382 s each on 16 vCPUs (AMD EPYC).", "r²SCAN optical spectrum in VASP, 4 runs (97 to 102 atoms): 743 to 1,313 s each on 16 vCPUs (AMD EPYC, Intel Xeon)."]}